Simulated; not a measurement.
{"formula": "MgHTe", "space_group": "C2/m", "property": "effective masses", "method": {"name": "r²SCAN+rVV10 without spin–orbit coupling or phonons, as the bare bands' conductivity masses, averaged over each edge's carriers at 300 K", "program": "The DFT code and BoltzTraP2 26.3.1", "known_error": "In our tests against HSE06 with spin–orbit coupling, r²SCAN's mean masses were 8% off for the electrons of 12 semiconductors and 13% off for the holes of nine, which were mostly too light."}, "notes": ["The layers lie in the ab plane.", "A carrier's mass is the harmonic mean over directions.", "The distance to the next band is the least at one k-point, among the states within 0.1 eV of the edge.", "Spin–orbit coupling on its heavy atoms can change the masses markedly.", "Coordinates of k are in the reciprocal axes of the conventional cell.", "The remaining notes are on the crystal's structure and ground state.", "The gap in r²SCAN+rVV10 is typically 20 to 30% too narrow, by our tests.", "With spin–orbit coupling a gap in r²SCAN+rVV10 is usually too narrow, so it needn't be nearer the real one than the gap without."], "values": {"electron_mass_mₑ": 0.48, "electron_masses_by_direction_mₑ": {"along b": 0.32, "along a": 0.33, "along c": 8.3}, "electron_mass_within_layers_mₑ": 0.32, "electron_density_of_states_mass_mₑ": 1.8, "effective_density_of_conduction_states_at_300_K_per_cm3": 5.9e+19, "conduction_bottom_at": "zone-boundary point k = (1, 0, 0.5)", "distance_to_the_next_conduction_band_eV": 0.9, "hole_mass_mₑ": 2.7, "hole_masses_by_direction_mₑ": {"at 11° from the normal to the ab plane": 2.1, "at 11° from a": 2.9, "along b": 3.3}, "hole_mass_within_layers_mₑ": 3.0, "hole_density_of_states_mass_mₑ": 6.0, "effective_density_of_valence_states_at_300_K_per_cm3": 3.7e+20, "valence_top_at": "near k = (0.2, 0.11, −0.07)", "distance_to_the_next_valence_band_eV": 0.05}, "structure": {"cell": {"a": 8.068, "b": 4.648, "c": 8.211, "beta": 89.17}, "sites": [["Mg", "4i", 0.1654, 0, 0.1297], ["H", "4i", 0.4553, 0, 0.5119], ["Te", "4i", 0.169, 0, 0.7782]], "relaxed_in": "r²SCAN+rVV10", "starting_structure": "a calculated one from the Alexandria database"}, "ground_state": {"method": "r²SCAN+rVV10", "program": "dft", "energy_above_hull_meV_per_atom": 61, "magnetic_order": "none"}, "run_times": {"this_property": ["r²SCAN+rVV10 single point with band energies, 2 runs (6 atoms, 60 k-points): 7 s (bands at 1 k-point) and 12 s (bands at 104 k-points) on 4 vCPUs (Intel Xeon).", "r²SCAN+rVV10 single point with band energies, 4 runs (6 atoms, 60 k-points): from 5 s (bands at 260 k-points) to 8 s (bands at 320 k-points) on 16 vCPUs (Intel Xeon), summing to 29 s.", "BoltzTraP2, band interpolation and Boltzmann transport (6 atoms, 4 bands, 592 irreducible k-points): 11 s on 4 vCPUs (AMD EPYC).", "Together these used 9.7 vCPU-minutes."]}}